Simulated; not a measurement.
{"formula": "Ba2InGaO5", "space_group": "Cmc2_1", "property": "Bader charges", "method": {"name": "r²SCAN, with Bader's analysis of the density", "program": "our DFT code", "known_error": "In our tests on over 100 crystals, our DFT code's and VASP's mean charges of an element differed by 0.01 e in the median, and by about 0.3 e at most, in perchlorates, where our DFT code's match a calculation with all the electrons."}, "notes": ["Sites are numbered by element in the order of the structure's list, and are given only where an element's atoms differ by 0.05 e or more.", "A Bader charge is not an oxidation state: in a salt it's usually smaller, and in an alloy it also counts how the atoms share the space.", "Our own script averages the atoms' charges, and gives any maximum of the density on a bond between two like atoms of a non-metal or metalloid to those atoms.", "The remaining notes are on the crystal's structure and ground state.", "The gap in r²SCAN is typically 20 to 30% too narrow, by our tests."], "caution": "The crystal's structure or ground state is in some doubt; see the notes after the results.", "structure": {"cell": {"a": 3.409, "b": 15.148, "c": 11.095}, "sites": [["Ba", "4a", 0, 0.1105, 0], ["Ba", "4a", 0, 0.134, 0.3605], ["In", "4a", 0, 0.2115, 0.6504], ["Ga", "4a", 0, 0.4431, 0.2369], ["O", "4a", 0, 0.0524, 0.6568], ["O", "4a", 0, 0.2906, 0.0259], ["O", "4a", 0, 0.3217, 0.2791], ["O", "4a", 0, 0.3488, 0.6738], ["O", "4a", 0, 0.4998, 0.3803]], "relaxed_in": "r²SCAN", "starting_structure": "a calculated one from the Alexandria database"}, "values": {"mean_charges_e": {"Ba": 1.56, "In": 1.85, "Ga": 1.85, "O": -1.36}, "charges_of_unlike_sites_e": {"O1": -1.33, "O2": -1.36, "O3": -1.35, "O4": -1.39, "O5": -1.38}, "mean_basin_volumes_Å3": {"Ba": 22.8, "In": 12.5, "Ga": 9.2, "O": 15.2}}, "ground_state": {"method": "r²SCAN", "program": "our DFT code", "energy_above_hull_meV_per_atom": 90, "magnetic_order": "none"}, "notes_on_the_results": {"notes": ["The remaining notes are on the crystal's structure and ground state.", "The crystal lies 90 meV per atom above another structure of this formula, one from the Materials Project in space group Imma."]}, "run_times": {"this_property": ["Our DFT code, r²SCAN single point with Bader charges (18 atoms, 144 k-points): 46 s on 4 vCPUs (AMD EPYC)."]}}